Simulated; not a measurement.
{"formula": "Si", "space_group": "Fd-3m", "property": "Raman spectrum", "method": {"name": "harmonic modes at Γ, from force constants, Born charges and Raman tensors by perturbation theory in r²SCAN, with Placzek's formula for a powder's areas at 532 nm and 300 K, off resonance", "program": "The DFT code, with our own scripts for the modes, their symmetries and their areas", "known_error": "In our tests on 40 insulators, half of 110 measured Raman lines were met within 1.4%, and nine in ten within 7%; the line of largest area was the one that is measured strongest in 8 of 10 crystals (whose spectra we took from memory), and no efficiency was set against a measured one."}, "caution": "Some of these results are doubtful; see the notes after them.", "values": {"lines_allowed_by_symmetry": 1, "strongest_line_cm-1": 519, "strongest_line_percent_of_area": 100, "strongest_line_efficiency_1e-9_per_cm_per_sr": 5000, "total_efficiency_1e-9_per_cm_per_sr": 5000, "lines": [{"frequency_cm-1": 519, "symmetry": "T2g", "area_percent_of_strongest": 100}], "optical_modes_by_where_symmetry_allows_them": {"Raman": "T2g"}, "mean_electronic_permittivity": 11.71}, "measured": ["The measured highest Raman-active phonon that isn't an LO mode is 521 cm⁻¹, at room temperature, by Raman spectroscopy (Shiell et al., Physical Review Letters, 2021).", "A measured frequency includes anharmonicity, which a harmonic one leaves out, and a mode that the measurement doesn't see can lie higher.", "Measured: electronic permittivity 11.7 (diamond, 300 K).", "Measured: electronic permittivity 12.", "Measured: electronic permittivity 11.9 (300 K)."], "structure": {"origin_choice": 2, "cell": {"a": 5.444}, "sites": [["Si", "8a", 0.125, 0.125, 0.125]], "relaxed_in": "r²SCAN", "starting_structure": "a measured one from the Crystallography Open Database"}, "ground_state": {"method": "r²SCAN", "program": "dft", "energy_above_hull_meV_per_atom": 0, "magnetic_order": "none"}, "notes_on_the_results": {"notes": ["This crystal's measured lines, matched by symmetry and order, are as quoted by Rai et al. (arXiv:2008.04225; at 300 K).", "With a least direct gap of only 2.74 eV in r²SCAN, the Raman strengths are rough, and in our test a gap of 1.2 eV gave ZnO the wrong strongest line. They grow fast as a gap narrows, so any error in the gap shows in them, and a laser of 2.33 eV that is near the real gap, or above it, gives other strengths, by resonance.", "A separate calculation of its harmonic spectrum, by frozen waves, found no imaginary mode at its own wavevectors.", "The remaining notes are on the crystal's structure and ground state.", "At its size, the gap in r²SCAN is typically 20 to 40% too narrow, by our tests, and can be under half the real one."]}, "run_times": {"this_property": ["r²SCAN DFPT Γ-point phonons, permittivity and Born charges with their ground state (2 atoms, 7×7×7 k-mesh, 8×8×8 k-mesh for the field's response in a reduced basis): 9 s on 4 vCPUs (Intel Xeon).", "r²SCAN DFPT Raman tensors and χ⁽²⁾ with their ground state (2 atoms, 6×6×6 k-mesh, 8×8×8 k-mesh for the field's response in a reduced basis): 39 s on 16 vCPUs (Intel Xeon).", "Together these used 11 vCPU-minutes."]}}